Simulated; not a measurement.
{"formula": "Cu3(AsO4)2", "space_group": "P2_1/c", "property": "pair of antisites", "of": {"defect": "As and Cu on each other's sites", "ends_as": "another defect, in which an exchanged atom lies far from the site that it was given", "charge": 0}, "method": {"name": "r²SCAN supercell, relaxed in a fixed cell", "program": "dft", "known_error": "It wasn't checked against measurement; in our tests larger cells changed it by up to 0.52 eV, and may change it by more where the two atoms aren't neighbours or leave their sites."}, "notes": ["Two nearby atoms of unlike elements, from among As and Cu, were exchanged in an antiferromagnetic supercell of 104 atoms that repeats every 10.2 Å, and all atoms were relaxed in the fixed cell.", "Only the neutral defect was calculated, though in a crystal with a gap a charged one may cost less.", "An element's sites are numbered in the order in which the structure lists them.", "The remaining notes are on the crystal's structure and ground state.", "r²SCAN can choose the wrong magnetic order, or give one to a crystal that really has none."], "caution": "The crystal's structure or ground state is in some doubt; see the notes after the results.", "values": {"energy_to_exchange_two_nearby_atoms_eV": 4.06}, "structure": {"cell": {"a": 5.416, "b": 11.589, "c": 5.092, "beta": 111.84}, "sites": [["Cu", "2a", 0, 0, 0], ["Cu", "4e", 0.3559, 0.1639, 0.7488], ["As", "4e", 0.2352, 0.6147, 0.1088], ["O", "4e", 0.0417, 0.1845, 0.4079], ["O", "4e", 0.2306, 0.0106, 0.7913], ["O", "4e", 0.2792, 0.5823, 0.805], ["O", "4e", 0.493, 0.1881, 0.1709]], "relaxed_in": "r²SCAN", "starting_structure": "a measured one from the Crystallography Open Database"}, "ground_state": {"method": "r²SCAN", "program": "dft", "energy_above_hull_meV_per_atom": 0, "magnetic_order": "antiferromagnetic"}, "notes_on_the_results": {"notes": ["The cheapest pair is As–Cu1 (3.04 Å), whose exchange takes 4.06 eV.", "The exchanged As ends 0.9 Å from the site that it was given, so the energy is that of what the swap turns into, and not of a plain pair of antisites. The distances that shorten by 0.4 Å or more, to under 3.6 Å, are 1 As–O from 2.93 to 1.77 Å, 1 Cu–Cu from 3.40 to 2.70 Å, 1 As–Cu from 4.05 to 3.26 Å, 1 Cu–O from 3.31 to 2.64 Å, 2 As–O from 3.73 to 3.28 Å, 1 Cu–O from 4.03 to 3.50 Å and 2 more, which may include new bonds. One As atom moves by 0.9 Å.", "The exchanged atoms' moments: Cu −0.3 μB, against −0.7 on its own site. Each is counted in a sphere whose size follows the atom's shortest bond, so part of a change can come from that. It has a net moment of 2.00 μB. The crystal's gap in r²SCAN is 1.24 eV, and the swap leaves 4.0 empty states in it, about 0.8 eV above the valence band. Its filled levels lie up to about 0.1 eV above the valence band.", "A learned potential (PET-OMat) gave DFT its first guesses, and found no other low minimum by pushing the atoms around this pair, leaving aside any in which it goes back. Also relaxed: As–Cu2 (3.25 Å), 0.58 eV higher; As–Cu2 (3.40 Å), 0.58 eV higher; As–Cu2 (3.09 Å), 0.67 eV higher; As–Cu2 (3.29 Å), 0.73 eV higher; As–Cu1 (3.17 Å) from its first guess, 0.77 eV higher; As–Cu1 (3.17 Å) from a pushed guess, 0.97 eV higher; As–Cu2 (3.32 Å), 1.01 eV higher.", "The remaining notes are on the crystal's structure and ground state.", "Without a U, the gap in r²SCAN of a compound with moments on an open d shell can be several times too narrow."]}, "run_times": {"this_property": ["The learned potential PET-OMat, relaxations of a supercell with an antisite pair (104 atoms, 7 defect positions): 3.9 min on 16 vCPUs (AMD EPYC).", "r²SCAN relaxation in a fixed cell, 9 runs (104 atoms, 6 k-points, spin-polarised): from 1.7 min (5 steps) to 3.4 min (13 steps) on 16 vCPUs (AMD EPYC), summing to 23 min.", "r²SCAN single point, 11 runs (104 atoms, spin-polarised): from 54 s (6 k-points) to 5.0 min (16 k-points) on 16 vCPUs, summing to 19 min.", "r²SCAN single point, 2 runs (26 atoms, spin-polarised): 20 s (24 k-points) and 59 s (64 k-points) on 4 vCPUs (Intel Xeon 6975P-C).", "Together these used 12 vCPU-hours.", "Its runs, timed or not, include those on the perfect crystal."]}}